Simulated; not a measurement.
{"formula": "La2WO6", "space_group": "Pmn2_1", "property": "Pockels effect", "method": {"name": "r²SCAN perturbation theory for χ⁽²⁾, the Raman tensors, the Born charges and the vibrations at Γ, in a clamped cell at 0 K and at low optical frequency", "program": "The DFT code, with our own scripts for combining those by Veithen, Gonze and Ghosez's formula", "known_error": "In our tests on ten bulk crystals with gaps over 1.5 eV in r²SCAN, a main entry was typically 16% from the measured one and 0.6 to 1.3 times it, but three or four times off against films of AlN and GaN, and other entries were rougher."}, "notes": ["r is in Voigt's notation, with x, y and z along a, b and c. Symmetry gives the entries that aren't listed, and all change sign in the inverted crystal.", "Each largest value is over all polarisations of the light and directions of the field. The field's sense, which isn't given, is the one that makes r positive, and its parts' signs follow that.", "A field E changes the refractive index n by −n³rE/2.", "The values leave out spin–orbit coupling.", "The remaining notes are on the crystal's structure and ground state.", "A real form can lie above another if it is made at high pressure or temperature. DFT can also misrank two forms, as r²SCAN puts rutile above anatase, and hcp Co above bcc.", "In a wide-gap oxide of Ti, V, Nb, Ta, Mo or W, the gap in r²SCAN is typically 0 to 15% below the measured edge of absorption, by our tests."], "values": {"largest_r_pm_per_V": 1.13, "largest_n3r_pm_per_V": 10.2, "largest_n3r_over_the_permittivity_along_the_field_pm_per_V": 0.41, "of_the_largest_r": {"light_polarised": "along a", "field": "along c", "electrons_part_pm_per_V": 0.21, "ions_part_pm_per_V": 0.92, "clamped_permittivity_along_the_field": 24.9, "vibrations_that_give_most": [{"frequency_cm-1": 148, "part_pm_per_V": 0.66, "kinetic_energy": "48% on La, 40% on O and 12% on W"}, {"frequency_cm-1": 42, "part_pm_per_V": 0.61, "kinetic_energy": "59% on La, 26% on W and 14% on O"}, {"frequency_cm-1": 134, "part_pm_per_V": -0.51, "kinetic_energy": "45% on La, 29% on O and 26% on W"}]}, "r_pm_per_V": {"r13": -1.13, "r33": -0.7, "r51": -0.19, "r23": 0.1, "r42": 0.08}, "electrons_parts_pm_per_V": {"r13": -0.21, "r33": -0.02, "r51": -0.21, "r23": -0.17, "r42": -0.16}, "ions_parts_pm_per_V": {"r13": -0.92, "r33": -0.69, "r51": 0.02, "r23": 0.27, "r42": 0.24}, "refractive_indices_for_light_polarised": {"along a": 2.081, "along b": 2.064, "along c": 2.084}}, "structure": {"cell": {"a": 16.578, "b": 8.89, "c": 5.529}, "sites": [["La", "2a", 0, 0.0371, 0], ["La", "2a", 0, 0.7106, 0.4158], ["La", "4b", 0.1598, 0.0059, 0.5065], ["La", "4b", 0.1811, 0.3411, 0.0371], ["W", "2a", 0, 0.2492, 0.5205], ["W", "4b", 0.1682, 0.7299, 0.989], ["O", "2a", 0, 0.0077, 0.5414], ["O", "2a", 0, 0.4482, 0.5373], ["O", "4b", 0.0794, 0.2117, 0.2743], ["O", "4b", 0.0837, 0.2139, 0.7565], ["O", "4b", 0.0957, 0.874, 0.17], ["O", "4b", 0.0996, 0.7709, 0.7283], ["O", "4b", 0.1108, 0.5828, 0.1494], ["O", "4b", 0.2296, 0.572, 0.8593], ["O", "4b", 0.2416, 0.798, 0.231], ["O", "4b", 0.2449, 0.8608, 0.7701]], "relaxed_in": "r²SCAN", "starting_structure": "a measured one from the Crystallography Open Database"}, "ground_state": {"method": "r²SCAN", "program": "dft", "energy_above_hull_meV_per_atom": 7, "magnetic_order": "none"}, "notes_on_the_results": {"notes": ["The electrons' response keeps r²SCAN's own gap, which is about 3.3 eV on its k-mesh, though a mesh can miss the band edges. The cell is clamped, as above its acoustic resonances, so the part that a piezoelectric strain adds is left out.", "An assumed error of 0.06 eV/Å² in the force constants could change the largest r by about 0.15 pm/V.", "The product n³r is largest for about the same light and field as r.", "The ratio of n³r to the clamped permittivity along the field is largest for about the same light and field as r.", "The remaining notes are on the crystal's structure and ground state.", "The crystal lies 7 meV per atom above another structure of this formula, one from the Materials Project in space group P2_12_12_1."]}, "run_times": {"this_property": ["r²SCAN DFPT Raman tensors and χ⁽²⁾ with their ground state (54 atoms, 6 k-points, 24-point k-mesh for the density and further k-points of its own for the field's response): 9.3 min on 16 vCPUs (AMD EPYC).", "r²SCAN DFPT Γ-point phonons, permittivity and Born charges with their ground state (54 atoms, 12 k-points, further k-points of its own for the field's response): 8.0 min on 16 vCPUs (AMD EPYC).", "Together these used 4.6 vCPU-hours."]}}